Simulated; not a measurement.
{"formula": "Mn3(AsO4)2", "space_group": "P2_1/c", "property": "dielectric response", "method": {"name": "r²SCAN+U (U = 1.7 eV on Mn) finite displacements for the vibrations and the Born charges, by forces and Berry phases, and HSE06 perturbation theory for the electronic permittivity, at 0 K, in its magnetic order", "program": "dft", "known_error": "In our tests of this method on magnetic insulators in which HSE06 gave a value, most of them with a U, the electronic permittivity was typically 5% from the measured one (12 crystals, whose mean errors reached 10%), and the static one typically 7% (15, many measured at room temperature, whose mean errors reached 21%)."}, "notes": ["Perturbation theory here doesn't take r²SCAN with spin, so the electronic permittivity is HSE06's, on the same structure.", "The indices and the reflectance, at normal incidence, hold well below the gap and above the vibrations, and the polarisability is by Clausius and Mossotti's relation. A single permittivity is a mean over directions, and the single index and the reflectance follow from the mean electronic permittivity. The principal indices are listed lowest first, and the birefringence is their spread.", "Tensors have x along a and y in the plane of a and b, and a Born tensor is that of the atom at its site's listed position, with a row for each direction of the field. An element's sites are numbered in the structure's order.", "The listed frequencies are harmonic, at Γ and transverse, with each degenerate set given once. Stability away from Γ wasn't calculated.", "The remaining notes are on the crystal's structure and ground state.", "In our tests on oxides of divalent Mn or Ni, the gap in r²SCAN with a U was mostly too narrow, by up to 1.8 eV.", "r²SCAN+U can choose the wrong magnetic order, or give one to a crystal that really has none."], "caution": "The crystal's structure or ground state is in some doubt; see the notes after the results.", "values": {"static_permittivity": 12.5, "electronic_permittivity": 3.19, "ionic_permittivity": 9.32, "refractive_index": 1.79, "principal_refractive_indices": [1.768, 1.783, 1.806], "birefringence": 0.038, "reflectance_below_the_gap": 0.08, "electronic_polarisability_Å3_per_formula_unit": 17.1, "static_permittivity_tensor": [[9.09, 0, 2.46], [0, 12.9, 0], [2.46, 0, 15.6]], "electronic_permittivity_tensor": [[3.22, 0, 0.07], [0, 3.18, 0], [0.07, 0, 3.17]], "born_charges_e": [{"site": "Mn1", "mean": 2.54, "tensor": [[2.72, 0.37, 0.2], [0.01, 2.12, 0.09], [-0.1, -0.51, 2.79]]}, {"site": "Mn2", "mean": 2.39, "tensor": [[2.29, -0.2, -0.11], [-0.2, 2.65, 0], [0.28, -0.02, 2.24]]}, {"site": "As", "mean": 3.43, "tensor": [[3.54, 0.2, 0.25], [-0.05, 3.4, -0.2], [0.01, 0.09, 3.35]]}, {"site": "O1", "mean": -1.72, "tensor": [[-1.78, -0.04, -0.42], [0.1, -1.43, 0.48], [-0.43, 0.36, -1.96]]}, {"site": "O2", "mean": -1.79, "tensor": [[-1.76, 0.29, 0.27], [0.41, -2.17, -0.47], [0.26, -0.23, -1.44]]}, {"site": "O3", "mean": -1.8, "tensor": [[-2.52, -0.25, -0.01], [-0.34, -1.24, -0.22], [0.1, -0.08, -1.64]]}, {"site": "O4", "mean": -1.78, "tensor": [[-1.13, -0.1, -0.08], [-0.2, -2.27, 0.41], [-0.17, 0.37, -1.93]]}], "infrared_active_frequencies_cm-1": [47, 74, 75, 84, 102, 122, 136, 137, 161, 180, 189, 201, 213, 214, 223, 245, 249, 262, 275, 284, 307, 333, 339, 388, 401, 411, 418, 441, 453, 472, 510, 776, 778, 785, 791, 803, 813, 828, 833], "permittivity_that_each_adds": [2.4, 0.98, 0.33, 0.36, 0.3, 0.51, 0.06, 0.56, 0.01, 0.13, 0.02, 0.21, 0.76, 0.46, 0.0, 0.17, 0.06, 0.02, 0.23, 0.06, 0.02, 0.07, 0.07, 0.15, 0.33, 0.04, 0.22, 0.0, 0.11, 0.13, 0.05, 0.07, 0.08, 0.1, 0.16, 0.01, 0.06, 0.0, 0.07], "other_optical_frequencies_cm-1": [84, 86, 108, 111, 120, 124, 166, 171, 182, 183, 206, 217, 225, 250, 262, 277, 314, 324, 341, 343, 375, 398, 398, 413, 428, 433, 477, 498, 781, 783, 794, 802, 816, 838, 848, 883], "highest_polar_longitudinal_frequency_cm-1": 884}, "structure": {"cell": {"a": 5.458, "b": 6.85, "c": 10.127, "beta": 115.96}, "sites": [["Mn", "2a", 0, 0, 0], ["Mn", "4e", 0.2745, 0.1477, 0.3773], ["As", "4e", 0.3476, 0.6582, 0.3052], ["O", "4e", 0.1174, 0.6997, 0.1302], ["O", "4e", 0.232, 0.0322, 0.8688], ["O", "4e", 0.3383, 0.1188, 0.1862], ["O", "4e", 0.3782, 0.6528, 0.9187]], "relaxed_in": "r²SCAN+U (U = 1.7 eV on Mn)", "starting_structure": "a measured one from the Crystallography Open Database"}, "ground_state": {"method": "r²SCAN+U", "program": "dft", "energy_above_hull_meV_per_atom": 0, "magnetic_order": "ferrimagnetic", "kind_of_order_is_decided_in_this_method": false}, "notes_on_the_results": {"notes": ["Of the 9.32 that the ions add to the mean permittivity, 2.40 comes from the vibration at 47 cm⁻¹ (kinetic energy 49% Mn, 39% O and 13% As), 0.98 from that at 74 cm⁻¹ (83% Mn and 10% O) and 0.76 from that at 213 cm⁻¹ (69% Mn and 22% O). The polar vibrations' mean frequency, weighted by what each adds and taken over inverse squares, is 78 cm⁻¹.", "The lowest optical vibration's kinetic energy is 49% Mn, 39% O and 13% As, and the highest one's 83% O and 17% As.", "The structure's symmetry forbids piezoelectricity.", "For comparison, the crystal was relaxed again and calculated wholly in PBEsol, with a U of 3.9 eV on Mn. Its volume there is 0.4% larger. That gives a mean electronic permittivity of 3.62 and a static one of 14.4, with the lowest vibration at 44 cm⁻¹. That relaxation, and any run in PBEsol with phonons or Berry phases, count in this record's times, but not in its values.", "The remaining notes are on the crystal's structure and ground state.", "The magnetic order is undecided, since the lowest states are too close to rank with confidence.", "The gap depends on the order: in r²SCAN+U and on the same k-points, another state, with opposed spins and no net moment, has a gap that is 0.21 eV wider."]}, "run_times": {"this_property": ["r²SCAN+U finite-difference Γ-point phonons with their ground state (26 atoms, 40 k-points, spin-polarised): 20 min on 16 vCPUs (AMD EPYC).", "r²SCAN+U single point with Berry-phase polarisation, 40 runs (26 atoms, 120 k-points, spin-polarised): 2.9 to 9.9 min each on 16 vCPUs, summing to 3.1 h.", "HSE06 single point (26 atoms, 18 k-points, spin-polarised): 53 s on 16 vCPUs (AMD EPYC).", "HSE06 DFPT permittivity and Born charges with their ground state (26 atoms, 18 k-points, spin-polarised): 20 min on 32 vCPUs (AMD EPYC).", "PBEsol+U single point (26 atoms, 30 k-points, spin-polarised): 29 s on 4 vCPUs (AMD EPYC).", "PBEsol+U single point (26 atoms, 120 k-points, spin-polarised): 25 s on 16 vCPUs (AMD EPYC).", "PBEsol+U relaxation (26 atoms, 30 k-points, spin-polarised, 5 steps): 16 s on 16 vCPUs (AMD EPYC).", "PBEsol+U single point with band energies, 2 runs (26 atoms, 120 k-points, spin-polarised): 26 s (bands at 32 k-points) and 31 s (bands at 76 k-points) on 16 vCPUs (AMD EPYC).", "PBEsol+U DFPT Γ-point phonons, permittivity and Born charges with their ground state (26 atoms, 40 k-points, 192-point k-mesh for the field's response in a reduced basis, spin-polarised): 29 min on 32 vCPUs (AMD EPYC).", "Together these used 83 vCPU-hours."]}}